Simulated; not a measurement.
{"material": "amorphous Hf₃₁La₂₄Sr₂₄Al₂₁ oxide", "family": "amorphous high-κ oxides", "design": {"base": "Hf", "second": "Al", "second_percent": 21, "third": "Sr", "third_percent": 24, "fourth": "La", "fourth_percent": 24, "nitrogen": 0}, "nominal_atomic_percent": {"Al": 8.28, "Hf": 12.23, "La": 9.47, "O": 60.55, "Sr": 9.47}, "method": "One cell of this glass, which learned potentials quenched from the melt and DFT then relaxed. One cell's values scatter about the glass's. Springs kept the hot anions from pairing. So fast a quench leaves more disorder than a real glass has, and the composition may really crystallise or unmix. VASP then calculated the cells in r²SCAN+rVV10 at one k-point, without spin. A learned potential proposes how the ions follow a strain or a field, and directions in which it slides are pinned. That can leave one cell's modulus a fifth too high. The moduli are Voigt's averages, an upper bound. Neighbours are counted within 1.32 times the cation's usual distance to its three nearest anions, and their means are over the cations. The mean bond length averages each kind of bond's median. The formation energy is from the elements' crystals and molecules, with no correction. The electrons' responses are plain r²SCAN's. The spectrum is of independent electrons on a finer mesh, with the empty bands raised by HSE06's shift. Tauc's line is fitted where α is 30,000 to 200,000 per cm, and no gap is given where it ends well below the cells' lowest transitions. The index is at 633 nm, from ε∞ in a finite field, with that spectrum's dispersion.", "check_against_measurements": {"summary": "Against measurements on dense films and bulk glasses of oxides and oxynitrides, this method's mean error, and its root-mean-square error in a change, were: density 1% low and 5% (45 cases); Young's modulus 18% low and 21% (29 cases); index 1% high and 3% (34 cases); dielectric constant κ 3% low and 37% (76 cases); Tauc gap 13% low and 23% (31 cases, and 1 with no value). Over amorphous materials of all sorts, they were 1% high and 2% for 50 bond lengths, and 1% high and 13% for 53 coordination numbers. No formation energy or thermal conductivity was compared.", "properties": {"density": {"bar": "met", "least_change_taken_as_resolved": "12%"}, "Young's modulus": {"bar": "missed, with an error in a change of 21% (23% among films), against a bar of 11% and 64% for predicting no change", "least_change_taken_as_resolved": "26%"}, "refractive index": {"bar": "missed, with an error in a change of 4.1% among films, against a bar of 3.5% and 19% for predicting no change", "least_change_taken_as_resolved": "7%"}, "dielectric constant κ": {"bar": "missed, with an error in a change of 37% (45% among films), against a bar of 15% and 90% for predicting no change", "least_change_taken_as_resolved": "57%"}, "Tauc gap": {"bar": "missed, with an error in a change of 23%, against a bar of 9% and 39% for predicting no change", "least_change_taken_as_resolved": "26%"}, "mean bond length": {"bar": "missed, with an error in a change of 2.7% among films, against a bar of 2% and 22% for predicting no change", "least_change_taken_as_resolved": "4%"}, "mean coordination number": {"bar": "missed, with an error in a change of 13% (15% among films), against a bar of 10% and 69% for predicting no change", "least_change_taken_as_resolved": "17%"}}}, "atoms_in_the_cell": {"Al": 8, "Hf": 12, "La": 10, "O": 60, "Sr": 9}, "density_g_per_cm3": 6.227, "youngs_modulus_gpa": 89.572, "mean_coordination": 5.897, "mean_bond_length_angstrom": 2.266, "formation_energy_ev_per_atom": -3.542, "bulk_modulus_gpa": 81.889, "shear_modulus_gpa": 33.988, "failures": [], "structure_from_the_learned_potential": {"cubic_cell_side_angstrom": 11.409, "positions_angstrom": {"Al": [[1.475, 3.366, 1.994], [2.629, 10.821, 10.345], [9.719, 0.776, 4.715], [8.632, 3.248, 3.152], [7.14, 0.617, 2.919], [1.161, 1.831, 10.641], [2.77, 8.989, 2.389], [10.222, 0.033, 10.011]], "Hf": [[0.891, 10.013, 4.454], [0.309, 0.415, 1.74], [3.739, 6.946, 7.701], [4.223, 4.315, 6.162], [5.693, 10.106, 0.777], [9.341, 5.841, 8.537], [5.641, 6.837, 2.167], [0.267, 8.161, 9.06], [1.843, 2.331, 5.031], [10.853, 4.408, 4.473], [10.739, 7.438, 5.585], [4.106, 2.293, 8.614]], "La": [[8.763, 9.807, 7.274], [1.378, 4.542, 8.047], [8.625, 9.115, 3.3], [8.329, 8.056, 10.856], [3.15, 7.738, 10.967], [6.889, 1.333, 10.543], [5.184, 9.996, 8.576], [5.396, 3.392, 2.96], [7.324, 5.947, 5.459], [3.556, 4.387, 11.287]], "O": [[6.534, 10.213, 6.674], [10.393, 11.247, 0.345], [9.047, 7.772, 1.564], [3.748, 4.68, 8.523], [9.609, 2.529, 4.475], [10.907, 8.678, 3.827], [6.797, 10.215, 10.429], [0.231, 6.276, 4.21], [10.744, 11.355, 3.52], [10.816, 7.207, 10.484], [9.987, 0.378, 6.394], [0.308, 3.309, 6.048], [8.086, 4.671, 7.609], [1.725, 8.432, 1.084], [3.134, 0.397, 8.971], [2.738, 2.725, 6.986], [3.749, 7.263, 2.127], [4.836, 7.407, 9.314], [10.665, 4.333, 9.055], [4.349, 9.821, 2.346], [0.357, 2.421, 0.725], [8.129, 0.143, 4.334], [1.731, 9.497, 9.617], [3.71, 2.893, 4.648], [2.026, 6.906, 8.982], [5.444, 3.099, 7.142], [5.65, 1.024, 3.756], [5.37, 6.009, 6.839], [4.9, 5.214, 4.347], [7.395, 4.17, 3.964], [0.078, 1.176, 9.429], [8.87, 8.143, 5.54], [4.015, 9.903, 10.905], [1.323, 3.995, 3.719], [8.403, 5.7, 10.312], [2.293, 2.924, 9.898], [8.482, 7.732, 8.452], [1.874, 0.442, 0.134], [10.449, 9.886, 9.103], [8.807, 0.824, 9.314], [7.78, 2.095, 2.144], [5.192, 3.041, 10.182], [6.564, 7.65, 3.772], [2.661, 5.691, 6.32], [2.446, 8.715, 4.137], [5.502, 5.079, 1.252], [5.676, 0.915, 8.556], [1.695, 0.319, 5.331], [0.311, 9.178, 6.308], [11.044, 6.858, 7.601], [7.262, 10.528, 2.005], [1.342, 4.937, 1.021], [3.255, 3.107, 1.65], [5.424, 0.683, 0.762], [6.113, 8.019, 0.687], [1.355, 1.744, 2.955], [1.646, 10.517, 2.535], [9.716, 5.554, 5.673], [3.89, 8.747, 6.963], [9.926, 4.326, 2.606]], "Sr": [[4.952, 9.301, 4.852], [6.478, 1.184, 6.084], [9.762, 2.497, 7.693], [1.06, 11.198, 7.619], [3.562, 0.743, 2.354], [6.187, 5.106, 9.044], [2.587, 6.115, 3.919], [11.326, 7.125, 1.814], [10.375, 4.501, 0.085]]}}, "structure_relaxed_by_dft": {"cubic_cell_side_angstrom": 11.358, "positions_angstrom": {"Al": [[1.466, 3.361, 1.985], [2.618, 10.777, 10.305], [9.672, 0.762, 4.689], [8.587, 3.244, 3.14], [7.084, 0.616, 2.865], [1.14, 1.836, 10.583], [2.754, 8.956, 2.381], [10.168, 0.004, 9.974]], "Hf": [[0.886, 9.975, 4.429], [0.312, 0.431, 1.734], [3.709, 6.908, 7.677], [4.219, 4.326, 6.097], [5.699, 10.012, 0.781], [9.309, 5.786, 8.457], [5.568, 6.729, 2.302], [0.292, 8.088, 9.11], [1.84, 2.333, 5.003], [10.779, 4.391, 4.483], [10.717, 7.428, 5.585], [4.085, 2.296, 8.55]], "La": [[8.694, 9.761, 7.294], [1.361, 4.521, 7.988], [8.578, 9.071, 3.297], [8.225, 7.939, 10.829], [3.237, 7.696, 10.978], [6.851, 1.32, 10.486], [5.134, 9.955, 8.536], [5.391, 3.368, 2.894], [7.315, 5.974, 5.456], [3.522, 4.39, 11.218]], "O": [[6.491, 10.165, 6.644], [10.331, 11.229, 0.357], [9.002, 7.717, 1.566], [3.75, 4.666, 8.424], [9.579, 2.511, 4.442], [10.858, 8.636, 3.812], [6.777, 10.101, 10.369], [0.207, 6.246, 4.203], [10.715, 11.307, 3.514], [10.735, 7.116, 10.496], [9.943, 0.345, 6.362], [0.294, 3.269, 6.036], [8.043, 4.581, 7.574], [1.726, 8.423, 1.041], [3.116, 0.413, 8.93], [2.748, 2.729, 6.915], [3.707, 7.248, 2.13], [4.853, 7.369, 9.259], [10.626, 4.294, 9.016], [4.334, 9.781, 2.34], [0.352, 2.445, 0.719], [8.084, 0.153, 4.284], [1.749, 9.456, 9.556], [3.69, 2.995, 4.567], [2.044, 6.82, 9.014], [5.421, 3.097, 7.068], [5.604, 1.014, 3.736], [5.348, 6.003, 6.763], [4.921, 5.35, 4.153], [7.365, 4.146, 3.998], [0.069, 1.144, 9.381], [8.842, 8.116, 5.548], [4.02, 9.892, 10.866], [1.265, 3.967, 3.706], [8.353, 5.61, 10.238], [2.261, 2.932, 9.817], [8.392, 7.642, 8.394], [1.868, 0.459, 0.136], [10.392, 9.788, 9.112], [8.754, 0.763, 9.24], [7.713, 2.118, 2.121], [5.154, 3.035, 10.127], [6.568, 7.679, 3.793], [2.648, 5.684, 6.256], [2.423, 8.658, 4.118], [5.46, 5.058, 1.211], [5.646, 0.923, 8.497], [1.725, 0.325, 5.302], [0.343, 9.141, 6.283], [11.028, 6.85, 7.613], [7.274, 10.479, 1.966], [1.351, 4.955, 1.068], [3.241, 3.1, 1.619], [5.46, 0.674, 0.803], [6.044, 7.937, 0.765], [1.375, 1.74, 2.937], [1.649, 10.474, 2.523], [9.705, 5.537, 5.768], [3.827, 8.718, 6.95], [9.861, 4.343, 2.611]], "Sr": [[4.91, 9.286, 4.843], [6.478, 1.181, 6.044], [9.711, 2.457, 7.662], [1.076, 11.128, 7.583], [3.553, 0.726, 2.32], [6.177, 5.076, 8.998], [2.53, 6.065, 3.851], [11.28, 7.113, 1.792], [10.334, 4.541, 0.09]]}}, "run_times": ["melt and quench on the learned potential PET-MAD-S 1.6, 6 runs (99 to 104 atoms): 7,711 to 14,585 s each on 4 vCPUs (AMD EPYC).", "r²SCAN+rVV10 relaxation in VASP, 6 runs (99 to 104 atoms): 375 to 3,462 s each on 16 vCPUs (AMD EPYC).", "r²SCAN response to a field in VASP, 4 runs (99 to 104 atoms): 1,702 to 3,296 s each on 16 vCPUs (AMD EPYC, Intel Xeon).", "r²SCAN+rVV10 force constants in VASP, 4 runs (99 to 104 atoms): 722 to 2,166 s each on 16 vCPUs (AMD EPYC, Intel Xeon).", "r²SCAN+rVV10 elastic constants in VASP, 6 runs (99 to 104 atoms): 1,193 to 5,064 s each on 16 vCPUs (AMD EPYC, Intel Xeon).", "HSE06 levels in VASP, 4 runs (99 to 104 atoms): 250 to 338 s each on 16 vCPUs (Intel Xeon).", "r²SCAN optical spectrum in VASP, 4 runs (99 to 104 atoms): 823 to 1,212 s each on 16 vCPUs (AMD EPYC, Intel Xeon).", "r²SCAN response to a field in VASP (again, by damped steps, as the Born charges had missed their sum rule) (101 atoms): 3,997 s on 16 vCPUs (AMD EPYC)."]}